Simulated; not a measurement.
{"material": "amorphous Sb₃₅Ge₂₆Se₃₉", "nominal_atomic_percent": {"Ge": 26.0, "Sb": 35.0, "Se": 39.0}, "how_its_cells_were_made": "A learned potential (a NEP) cooled 6 melts of about 100 atoms (starting temperature 1200 K) at 0.7 K/ps, under 0.3 GPa, and another, PET-MAD, annealed them. VASP, in r²SCAN+rVV10 without spin, then relaxed each glass's atoms and volume at 0 K. The melts were cooled under a load, which was chosen to bring six trial glasses near their measured densities. So fast a quench leaves more disorder than a real glass has, and the composition may really crystallise or unmix.", "cells": 6, "density": {"method": "The volume that VASP's r²SCAN+rVV10 gave after the learned potential's quench.", "known_error": "It was about 4% under the measured density in 32 chalcogenide glasses and films.", "g_per_cm3": 5.27}, "thermal_conductivity": {"method": "Calculated by the harmonic theory of Allen and Feldman, in r²SCAN+rVV10 without spin, by our plane-wave PAW DFT code. That relaxed each cell's atoms again at its volume, to 0.003 eV/Å, and found its force constants by perturbation theory, at 300 eV and Γ. They were interpolated to 4×4×4 wavevectors, with the long-ranged forces of the Born charges. Those forces are left out in cells 2, 4, 5 and 6, and the levels there are smeared by 0.05 eV. A mode's diffusivity sums its couplings to the others by the heat flux, and we gave that sum's delta function a Gaussian's standard deviation of 0.35 to 0.4 meV, which is four spacings of the lower half of the modes. The modes have Bose–Einstein statistics, and the structure is frozen at every temperature. Anharmonicity, the long free paths of sound waves, any electrons' heat and a film's interfaces are left out.", "known_error": "It usually reads low, and it failed its check on changes. For about 35 chalcogenide glasses and films at room temperature, it gave a median of about 0.75 of the measured value, and 0.6 to 1.15 for eight in ten. Most bulk selenides read about 0.7, as did Ge₂Sb₂Te₅, the best-measured film, while one laboratory's films and two Te-rich glasses mostly read high. It followed the changes among bulk Ge–Ga–Se glasses, but among like tellurides it did worse than assuming none. Other temperatures are unchecked, and many such glasses soften or crystallise below 600 K.", "numerical_tests": "In tests on about ten chalcogenide cells, another k-point moved the value at 300 K by up to 4%, and the recommended 500 eV by about 1% at most. Leaving out the Born charges' forces lowered it by 2 to 6%. VASP's force constants, with our own sum, gave 7% more in one cell. Twice the atoms moved GeSe₂'s by −1 ± 3%.", "at_300_k_w_per_m_k": 0.161, "its_standard_error_over_the_cells": 0.002, "by_cell_at_300_k_w_per_m_k": {"1": 0.164, "2": 0.163, "3": 0.153, "4": 0.159, "5": 0.157, "6": 0.169}, "thermal_diffusivity_at_300_k_mm2_per_s": 0.117, "by_temperature_w_per_m_k": {"100 K": 0.148, "150 K": 0.155, "200 K": 0.158, "250 K": 0.16, "300 K": 0.161, "400 K": 0.161, "500 K": 0.162, "600 K": 0.162}, "notes_on_the_results": {"cautions": ["Cell 5: Its response to a field was very uneven, or off by over 10% by the program's estimate, so it was run again without the field."]}}, "minimum_thermal_conductivity": {"method": "Cahill and Pohl's formula, for comparison, with the speeds of sound from Voigt's averages of VASP's r²SCAN+rVV10 elastic constants. For those a learned potential proposed how the ions follow a strain.", "known_error": "It reads high. For about 35 chalcogenides, the value at 300 K was a median 1.3 times the measured one, and 1.1 to 2.1 for eight in ten. Such cells' Young's moduli average about 14% under the measured ones, so the speeds are probably a little low.", "longitudinal_and_transverse_speeds_km_per_s": [2.63, 1.44], "at_300_k_w_per_m_k": 0.32, "at_high_temperature_w_per_m_k": 0.32}, "thermodynamics": {"method": "Our harmonic sums over the same r²SCAN+rVV10 modes of our DFT code, at constant volume.", "known_error": "They weren't checked against measurements. They leave out anharmonicity, expansion, the glass transition and the configurational entropy.", "heat_capacity_j_per_g_k": {"100 K": 0.199, "150 K": 0.232, "200 K": 0.247, "250 K": 0.255, "300 K": 0.259, "400 K": 0.264, "500 K": 0.266, "600 K": 0.267}, "vibrational_entropy_at_300_k_j_per_k_and_mole_of_atoms": 42.7, "zero_point_energy_mev_per_atom": 23.9}, "vibrations": {"method": "Our sums over the same harmonic r²SCAN+rVV10 modes and Allen–Feldman diffusivities of our DFT code, with the cells pooled. A participation ratio is 1 where all atoms share a mode's energy equally.", "known_error": "They weren't checked against measurements. In four cells of various glasses, VASP's wavenumbers agreed within about 5 cm⁻¹ (root mean square). So small a cell describes the lowest band poorly, and overstates a localised mode's participation ratio.", "columns": ["per cent of the modes", "their mean diffusivity in mm²/s", "per cent of the conductivity at 300 K", "their mean participation ratio at Γ", "per cent of the infrared intensity at Γ, by the Born charges of cells 1 and 3"], "by_wavenumber_per_cm": {"0 to 20": [1.7, 0.608, 9.4, 0.3, 0.6], "20 to 40": [8.1, 0.315, 22.7, 0.45, 2.1], "40 to 60": [12.1, 0.228, 24.2, 0.49, 3.4], "60 to 80": [13.0, 0.171, 19.6, 0.49, 4.1], "80 to 100": [10.5, 0.117, 10.7, 0.42, 5.8], "100 to 120": [6.5, 0.072, 4.1, 0.3, 4.6], "120 to 140": [4.9, 0.039, 1.6, 0.19, 6.9], "140 to 160": [7.9, 0.031, 2.1, 0.17, 7.2], "160 to 180": [7.0, 0.028, 1.7, 0.15, 12.4], "180 to 200": [6.8, 0.026, 1.5, 0.14, 12.7], "200 to 220": [6.9, 0.022, 1.2, 0.12, 13.7], "220 to 240": [5.1, 0.016, 0.7, 0.09, 7.9], "240 to 260": [4.3, 0.011, 0.4, 0.08, 6.2], "260 to 280": [3.4, 0.008, 0.2, 0.06, 7.6], "280 to 300": [1.6, 0.004, 0.1, 0.04, 2.9], "300 to 320": [0.2, 0.004, 0.0, 0.03, 1.7]}}, "run_times": ["r²SCAN+rVV10 relaxation, perturbation theory with a field and Allen–Feldman sums in our DFT code, 3 runs (97 atoms): 904 to 1,062 s each on 16 vCPUs (AMD EPYC).", "r²SCAN+rVV10 relaxation, perturbation theory and Allen–Feldman sums in our DFT code, 4 runs (97 to 103 atoms): 723 to 1,100 s each on 16 vCPUs (AMD EPYC)."]}